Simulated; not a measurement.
{"formula": "Ca4P2Te", "space_group": "I-42d", "property": "electronic permittivity and Born charges", "method": {"name": "HSE06 perturbation theory, with the ions held, on the structure from r²SCAN+rVV10", "program": "dft", "known_error": "In our tests of HSE06 on 19 crystals without moments, the electronic permittivity was typically 2% from the measured one, and at worst 35% too low."}, "notes": ["The indices and the reflectance, at normal incidence, hold well below the gap and above the vibrations, and the polarisability is by Clausius and Mossotti's relation. A single permittivity is a mean over directions, and the single index and the reflectance follow from the mean electronic permittivity. The principal indices are listed lowest first, and the birefringence is their spread.", "Tensors have x along a and y in the plane of a and b, and a Born tensor is that of the atom at its site's listed position, with a row for each direction of the field.", "The structure's stability wasn't tested in HSE06.", "The values leave out spin–orbit coupling.", "The remaining notes are on the crystal's structure and ground state.", "The gap in r²SCAN+rVV10 is typically 20 to 30% too narrow, by our tests."], "caution": "Some of these results are doubtful; see the notes after them.", "values": {"electronic_permittivity": 7.34, "refractive_index": 2.71, "principal_refractive_indices": [2.704, 2.704, 2.72], "birefringence": 0.016, "reflectance_below_the_gap": 0.212, "electronic_polarisability_Å3_per_formula_unit": 28.9, "electronic_permittivity_tensor": [[7.31, 0, 0], [0, 7.31, 0], [0, 0, 7.4]], "born_charges_e": [{"site": "Ca", "mean": 2.24, "tensor": [[2.29, -0.15, -0.14], [-0.12, 2.14, 0.13], [-0.11, 0.13, 2.28]]}, {"site": "P", "mean": -3.29, "tensor": [[-3.14, 0, 0], [0, -3.41, 0.17], [0, 0.1, -3.32]]}, {"site": "Te", "mean": -2.38, "tensor": [[-2.32, -0.04, 0], [0.04, -2.32, 0], [0, 0, -2.48]]}]}, "structure": {"cell": {"a": 8.96, "c": 8.887}, "sites": [["Ca", "16e", 0.0725, 0.1725, 0.3199], ["P", "8d", 0.3721, 0.25, 0.125], ["Te", "4a", 0, 0, 0]], "relaxed_in": "r²SCAN+rVV10", "starting_structure": "a guess, made by putting other elements into another crystal's structure, and relaxing or resizing it with learned potentials"}, "ground_state": {"method": "r²SCAN+rVV10", "program": "dft", "energy_above_hull_meV_per_atom": 0, "magnetic_order": "none"}, "notes_on_the_results": {"notes": ["Those differ slightly, which adds to the error of any difference between the runs, and can by itself fail a check.", "The field's first k-mesh was too coarse, so HSE06's response is from a finer one."]}, "run_times": {"this_property": ["HSE06 single point (14 atoms, 16 k-points): 19 s on 16 vCPUs (AMD EPYC).", "HSE06 DFPT permittivity and Born charges with their ground state (14 atoms, 16 k-points): 8.6 min on 32 vCPUs (AMD EPYC).", "r²SCAN DFPT permittivity and Born charges with their ground state (14 atoms, 16 k-points): 2.3 min on 4 vCPUs (AMD EPYC).", "r²SCAN DFPT permittivity and Born charges with their ground state (14 atoms, 45 k-points, further k-points of its own for the field's response): 17 s on 16 vCPUs (AMD EPYC).", "HSE06 DFPT permittivity and Born charges with their ground state (14 atoms, 4×4×4 k-mesh, further k-points of its own for the field's response): 1.9 min on 32 vCPUs (AMD EPYC).", "Together these used 5.9 vCPU-hours."]}}